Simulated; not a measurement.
{"formula": "MgSn5Te6", "space_group": "C2/m", "property": "effective masses", "method": {"name": "r²SCAN+rVV10 without spin–orbit coupling or phonons, as the bare bands' conductivity masses, averaged over each edge's carriers at 300 K", "program": "The DFT code and BoltzTraP2 26.3.1", "known_error": "In our tests against HSE06 with spin–orbit coupling, r²SCAN's mean masses were 8% off for the electrons of 12 semiconductors and 13% off for the holes of nine, which were mostly too light."}, "notes": ["A carrier's mass is the harmonic mean over directions.", "The distance to the next band is the least at one k-point, among the states within 0.1 eV of the edge.", "Spin–orbit coupling on its heavy atoms can change the masses markedly.", "Coordinates of k are in the reciprocal axes of the conventional cell."], "caution": "The crystal's structure or ground state is in some doubt; see the notes after the results.", "values": {"electron_mass_mₑ": 0.22, "electron_masses_by_direction_mₑ": {"at 14° from a": 0.17, "along b": 0.24, "at 14° from the normal to the ab plane": 0.29}, "electron_density_of_states_mass_mₑ": 0.23, "effective_density_of_conduction_states_at_300_K_per_cm3": 2.8e+18, "conduction_bottom_at": "zone-boundary point k = (0, 1, 0.5)", "distance_to_the_next_conduction_band_eV": 0.85, "hole_mass_mₑ": 0.1, "hole_masses_by_direction_mₑ": {"at 8° from the normal to the ab plane": 0.064, "along b": 0.1, "at 8° from a": 0.22}, "hole_density_of_states_mass_mₑ": 0.11, "effective_density_of_valence_states_at_300_K_per_cm3": 9e+17, "valence_top_at": "zone-boundary point k = (0, 1, 0)", "distance_to_the_next_valence_band_eV": 0.1}, "structure": {"cell": {"a": 7.681, "b": 13.292, "c": 7.7, "beta": 109.5}, "sites": [["Mg", "2a", 0, 0, 0], ["Sn", "2d", 0, 0.5, 0.5], ["Sn", "4g", 0, 0.3329, 0], ["Sn", "4h", 0, 0.166, 0.5], ["Te", "4i", 0.2407, 0, 0.7546], ["Te", "8j", 0.2408, 0.1602, 0.2406]], "relaxed_in": "r²SCAN+rVV10", "starting_structure": "a calculated one from the Alexandria database"}, "ground_state": {"method": "r²SCAN+rVV10", "program": "dft", "energy_above_hull_meV_per_atom": 20, "magnetic_order": "none"}, "notes_on_the_results": {"notes": ["The remaining notes are on the crystal's structure and ground state.", "In r²SCAN+rVV10, a gap as narrow as this crystal's is often half the real one, or less."]}, "run_times": {"this_property": ["r²SCAN+rVV10 single point with band energies, 6 runs (12 atoms, 4×4×4 k-mesh): from 9 s (bands at 52 k-points) to 41 s (bands at 264 k-points) on 16 vCPUs, summing to 2.4 min.", "BoltzTraP2, band interpolation and Boltzmann transport (12 atoms, 5 bands, 758 irreducible k-points): 27 s on 4 vCPUs (Intel Xeon).", "Together these used 40 vCPU-minutes."]}}